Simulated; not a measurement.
{"formula": "MnPd6Cu", "space_group": "Fm-3m", "property": "orbital make-up of the electronic states", "method": {"name": "r²SCAN, with Löwdin's projections of the states", "program": "our DFT code", "known_error": "In our tests on 61 crystals, our DFT code and VASP agreed within 0.05 eV on a centre and 1 point on a share nine times in ten, but another choice of orbitals often changes a share by 10 to 60% of itself, and typically moves a centre by 0.1 eV, or by 0.3 for an early metal's d and 0.7 for a metal's p."}, "notes": ["Our DFT code projects the states on free atoms' orbitals, made orthogonal by Löwdin's method, and our own script averages over energy, so counts and shares are approximate.", "A shell's centre is the mean energy of the middle 80% of its filled states, over all its element's atoms, and its marks are the means around their 10% and 90% points. Its count includes its share of the bonds, so a formally empty shell has one too.", "Energies are from the Fermi level, and states are counted down to −12 eV. A shell may have gaps between its marks, so its centre is a mean and needn't be a level. Weight in a distant band can pull a mark far out, and the centre too.", "Densities of states are of both spins, and are converged to about 5%, except beside narrow peaks and in dips. Those at the Fermi level are averaged over about 0.1 eV, so beside a steep edge they take in its tail.", "The rest of the states lies in shells that aren't named, such as most elements' outer s, or in no orbital, as between the atoms. Most metals' empty p shells aren't projected on, so their neighbours' counts and shares take in part of that weight.", "The remaining notes are on the crystal's structure and ground state.", "r²SCAN can give a metal moments that are too large, or that the real one lacks, and can choose the wrong order."], "caution": "The crystal's structure or ground state is in some doubt; see the notes after the results.", "values": {"filled_shells": {"Mn 3d": {"electrons_per_atom": 5.4, "centre_eV": -3.1, "lower_mark_eV": -4.8, "upper_mark_eV": -1.2}, "Pd 4d": {"electrons_per_atom": 9.4, "centre_eV": -2.67, "lower_mark_eV": -4.7, "upper_mark_eV": -0.7}, "Cu 3d": {"electrons_per_atom": 9.7, "centre_eV": -2.17, "lower_mark_eV": -3.7, "upper_mark_eV": -0.9}}, "states_at_the_fermi_level_per_eV_per_atom": 1.0, "mean_states_per_eV_per_atom_in_ranges_from_the_fermi_level": {"−1.5 to 0 eV": 1.58, "−0.3 to 0 eV": 1.05, "0 to 0.3 eV": 0.76, "0 to 1.5 eV": 0.38}, "shares_at_the_fermi_level_percent": {"Pd 4d": 84, "Cu 3d": 3, "Mn 3d": 2, "the rest": 12}, "states_at_the_fermi_level_per_eV_per_atom_of_its_element": {"Mn 3d": 0.15, "Pd 4d": 1.11, "Cu 3d": 0.2}}, "structure": {"cell": {"a": 7.748}, "sites": [["Mn", "4a", 0, 0, 0], ["Pd", "24d", 0, 0.25, 0.25], ["Cu", "4b", 0.5, 0.5, 0.5]], "relaxed_in": "r²SCAN", "starting_structure": "a calculated one, made by putting other elements into a structure from the Materials Project or the Crystallography Open Database and relaxing it with the learned potential PET-OMat"}, "ground_state": {"method": "r²SCAN", "program": "our DFT code", "energy_above_hull_meV_per_atom": 26, "magnetic_order": "antiferromagnetic", "kind_of_order_is_decided_in_this_method": false}, "notes_on_the_results": {"notes": ["Within 1.5 eV of the Fermi level the density of states, per eV and atom and averaged over about 0.1 eV, is highest (2.12) at −0.75 eV. Within 1.5 eV of the Fermi level it is lowest (0.16) at the upper end of that range.", "The remaining notes are on the crystal's structure and ground state.", "Another structure of this formula, one from Alexandria in space group P4/mmm, lies 11 meV per atom below the crystal.", "The magnetic order is undecided, since the lowest states are too close to rank with confidence."]}, "run_times": {"this_property": ["Our DFT code, r²SCAN single point with density of states (16 atoms, 8×8×8 k-mesh, 14×14×14 k-mesh for the density of states, spin-polarised): 69 s on 16 vCPUs (AMD EPYC)."]}}